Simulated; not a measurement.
{"formula": "La2TaPt4Ge3", "space_group": "P-4m2", "property": "orbital make-up of the electronic states", "method": {"name": "r²SCAN, with Löwdin's projections of the states", "program": "our DFT code", "known_error": "In our tests on 61 crystals, our DFT code and VASP agreed within 0.05 eV on a centre and 1 point on a share nine times in ten, but another choice of orbitals often changes a share by 10 to 60% of itself, and typically moves a centre by 0.1 eV, or by 0.3 for an early metal's d and 0.7 for a metal's p."}, "notes": ["Our DFT code projects the states on free atoms' orbitals, made orthogonal by Löwdin's method, and our own script averages over energy, so counts and shares are approximate.", "A shell's centre is the mean energy of the middle 80% of its filled states, over all its element's atoms, and its marks are the means around their 10% and 90% points. Its count includes its share of the bonds, so a formally empty shell has one too.", "Energies are from the Fermi level, and states are counted down to −12 eV, or −17 for La 5d, Ta 5d, Ge 4s and Ge 4p. A shell may have gaps between its marks, so its centre is a mean and needn't be a level. Weight in a distant band can pull a mark far out, and the centre too.", "Densities of states are of both spins, and are converged to about 5%, except beside narrow peaks and in dips. Those at the Fermi level are averaged over about 0.1 eV, so beside a steep edge they take in its tail.", "The rest of the states lies in shells that aren't named, such as most elements' outer s, or in no orbital, as between the atoms. Most metals' empty p shells aren't projected on, so their neighbours' counts and shares take in part of that weight.", "The d shell of La is wide enough to take in part of the neighbours' states, so its weight in the filled states and at the Fermi level can be too high.", "The f shell of La is empty in the free atom, so its count is mixed in from other states, and its weight in the filled states and at the Fermi level depends much on the projection.", "These states are calculated without spin–orbit coupling, which would split Pt 5d and Ta 5d."], "structure": {"cell": {"a": 4.358, "c": 10.438}, "sites": [["La", "2g", 0, 0.5, 0.2563], ["Ta", "1a", 0, 0, 0], ["Pt", "1c", 0.5, 0.5, 0.5], ["Pt", "1d", 0, 0, 0.5], ["Pt", "2g", 0, 0.5, 0.8683], ["Ge", "1b", 0.5, 0.5, 0], ["Ge", "2g", 0, 0.5, 0.6291]], "relaxed_in": "r²SCAN", "starting_structure": "a calculated one from the Alexandria database"}, "values": {"filled_shells": {"La 5d": {"electrons_per_atom": 2.2, "centre_eV": -2.65, "lower_mark_eV": -7.5, "upper_mark_eV": -0.3}, "La 4f": {"electrons_per_atom": 0.2, "centre_eV": -2.05, "lower_mark_eV": -5.2, "upper_mark_eV": -0.2}, "Ta 5d": {"electrons_per_atom": 3.9, "centre_eV": -2.79, "lower_mark_eV": -5.8, "upper_mark_eV": -0.4}, "Pt 5d": {"electrons_per_atom": 8.9, "centre_eV": -4.06, "lower_mark_eV": -5.6, "upper_mark_eV": -2.0}, "Ge 4s": {"electrons_per_atom": 1.4, "centre_eV": -9.34, "lower_mark_eV": -10.6, "upper_mark_eV": -3.1}, "Ge 4p": {"electrons_per_atom": 2.9, "centre_eV": -3.76, "lower_mark_eV": -6.2, "upper_mark_eV": -0.7}}, "states_at_the_fermi_level_per_eV_per_atom": 0.7, "mean_states_per_eV_per_atom_in_ranges_from_the_fermi_level": {"−1.5 to 0 eV": 0.6, "−0.3 to 0 eV": 0.59, "0 to 0.3 eV": 0.54, "0 to 1.5 eV": 0.4}, "shares_at_the_fermi_level_percent": {"La 5d": 23, "Pt 5d": 22, "Ge 4p": 21, "Ta 5d": 15, "La 4f": 4, "Ge 4s": 3, "the rest": 13}, "states_at_the_fermi_level_per_eV_per_atom_of_its_element": {"La 5d": 0.82, "La 4f": 0.13, "Ta 5d": 1.03, "Pt 5d": 0.39, "Ge 4s": 0.059, "Ge 4p": 0.48}}, "ground_state": {"method": "r²SCAN", "program": "our DFT code", "energy_above_hull_meV_per_atom": 73, "magnetic_order": "none"}, "notes_on_the_results": {"notes": ["Within 1.5 eV of the Fermi level the density of states, per eV and atom and averaged over about 0.1 eV, is highest (0.90) at −0.50 eV. It stays above half of that from −1.83 to +0.23 eV, which reaches beyond those 1.5 eV. Within 1.5 eV of the Fermi level it is lowest (0.15) at +0.85 eV."]}, "run_times": {"this_property": ["Our DFT code, r²SCAN single point with density of states (10 atoms, 256 k-points, 1,575-point k-mesh for the density of states): 43 s on 16 vCPUs (Intel Xeon)."]}}